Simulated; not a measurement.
{"formula": "TlMnF4", "space_group": "C2/c", "property": "band gap", "method": {"name": "HSE06, without phonons or spin–orbit coupling, but for the values that name the coupling", "program": "dft", "known_error": "In our tests on 44 magnetic insulators of 3d metals, HSE06 missed the measured gap, mostly an edge of absorption, by 0.7 eV on average, and was usually too wide."}, "notes": ["The least direct gap is taken within one spin.", "HSE06's band edges were sought on its k-mesh, at points where the ground state's bands lie at or near their edges, and where its own levels pointed to a narrower gap. So a place that symmetry doesn't fix is usually taken from those bands, and is only rough.", "Excitations within a partly filled d shell can absorb light far below this gap.", "That is with the moments along c, and is only an estimate, since a magnet's band edges may be other states in the two methods.", "Coordinates of k are in the reciprocal axes of the conventional cell.", "The remaining notes are on the crystal's structure and ground state.", "r²SCAN+U can choose the wrong magnetic order, or give one to a crystal that really has none."], "caution": "The crystal's structure or ground state is in some doubt; see the notes after the results.", "values": {"band_gap_eV": 3.57, "gap_type": "indirect, but nearly direct", "valence_top_at": "near k = (0, 0.22, 0)", "conduction_bottom_at": "Γ", "least_direct_gap_eV": 3.6, "least_direct_gap_at": "near k = (0, 0.22, 0)", "band_gap_with_spin_orbit_eV": 3.56, "sizes_of_the_largest_moments_within_atomic_spheres_μB": {"Mn": 3.29}}, "measured": ["Measured on TlMnF4 (phase not stated): ordered moment 3.13 μB (for Mn, 1.34 K, neutron powder diffraction)."], "structure": {"cell": {"a": 13.368, "b": 5.402, "c": 5.414, "beta": 111.93}, "sites": [["Tl", "4e", 0, 0.229, 0.25], ["Mn", "4c", 0.25, 0.25, 0], ["F", "8f", 0.1098, 0.3537, 0.9089], ["F", "8f", 0.2082, 0.0686, 0.6826]], "relaxed_in": "r²SCAN+U (U = 1.7 eV on Mn)", "starting_structure": "a calculated one from the Materials Project"}, "ground_state": {"method": "r²SCAN+U", "program": "dft", "energy_above_hull_meV_per_atom": 0, "band_gap_eV": 1.98, "band_gap_with_spin_orbit_eV": 1.98, "magnetic_order": "ferromagnetic", "kind_of_order_is_decided_in_this_method": false}, "notes_on_the_results": {"notes": ["At their nearest, the two edges' k-points lie 0.26 Å⁻¹ apart.", "Both edges belong to the majority spin.", "The gap with spin–orbit coupling is HSE06's, less the 0.01 eV that the coupling takes from the gap in r²SCAN+U on this structure.", "The remaining notes are on the crystal's structure and ground state.", "The magnetic order is undecided, since the lowest states are too close to rank with confidence.", "The gap depends on the order: in r²SCAN+U and on the same k-points, another state, with opposed spins and no net moment, has a gap that is 0.13 eV wider."]}, "run_times": {"this_property": ["HSE06 single point with band energies (12 atoms, 48 k-points, bands at 5 k-points, spin-polarised): 31 s on 16 vCPUs (AMD EPYC)."]}}